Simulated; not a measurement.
{"formula": "Rh2FeAl", "space_group": "P4/mmm", "property": "orbital make-up of the electronic states", "method": {"name": "r²SCAN, with Löwdin's projections of the states", "program": "our DFT code", "known_error": "In our tests on 61 crystals, our DFT code and VASP agreed within 0.05 eV on a centre and 1 point on a share nine times in ten, but another choice of orbitals often changes a share by 10 to 60% of itself, and typically moves a centre by 0.1 eV, or by 0.3 for an early metal's d and 0.7 for a metal's p."}, "notes": ["Our DFT code projects the states on free atoms' orbitals, made orthogonal by Löwdin's method, and our own script averages over energy, so counts and shares are approximate.", "A shell's centre is the mean energy of the middle 80% of its filled states, over all its element's atoms, and its marks are the means around their 10% and 90% points. Its count includes its share of the bonds, so a formally empty shell has one too.", "Energies are from the Fermi level, and states are counted down to −12 eV, or −17 for Al 3p. A shell may have gaps between its marks, so its centre is a mean and needn't be a level. Weight in a distant band can pull a mark far out, and the centre too.", "Densities of states are of both spins, and are converged to about 5%, except beside narrow peaks and in dips. Those at the Fermi level are averaged over about 0.1 eV, so beside a steep edge they take in its tail.", "The rest of the states lies in shells that aren't named, such as most elements' outer s, or in no orbital, as between the atoms. Most metals' empty p shells aren't projected on, so their neighbours' counts and shares take in part of that weight.", "The remaining notes are on the crystal's structure and ground state.", "r²SCAN puts the magnetic metals Cr, Fe and Co too low in energy beside many of their compounds, so one that has been made can seem unstable, most of all where that element is among its competing phases.", "r²SCAN can give a metal moments that are too large, or that the real one lacks, and can choose the wrong order."], "values": {"filled_shells": {"Rh 4d": {"electrons_per_atom": 8.5, "centre_eV": -3.25, "lower_mark_eV": -5.6, "upper_mark_eV": -1.4}, "Fe 3d": {"electrons_per_atom": 6.4, "centre_eV": -4.08, "lower_mark_eV": -5.8, "upper_mark_eV": -1.5}, "Al 3p": {"electrons_per_atom": 2.2, "centre_eV": -4.35, "lower_mark_eV": -7.1, "upper_mark_eV": -1.5}}, "states_at_the_fermi_level_per_eV_per_atom": 0.27, "mean_states_per_eV_per_atom_in_ranges_from_the_fermi_level": {"−1.5 to 0 eV": 0.49, "−0.3 to 0 eV": 0.22, "0 to 0.3 eV": 0.4, "0 to 1.5 eV": 0.89}, "shares_at_the_fermi_level_percent": {"Rh 4d": 61, "Fe 3d": 29, "Al 3p": 6, "the rest": 5}, "states_at_the_fermi_level_per_eV_per_atom_of_its_element": {"Rh 4d": 0.32, "Fe 3d": 0.31, "Al 3p": 0.059}}, "structure": {"cell": {"a": 4.226, "c": 2.963}, "sites": [["Rh", "2e", 0, 0.5, 0.5], ["Fe", "1a", 0, 0, 0], ["Al", "1c", 0.5, 0.5, 0]], "relaxed_in": "r²SCAN", "starting_structure": "a calculated one from the Open Quantum Materials Database"}, "ground_state": {"method": "r²SCAN", "program": "our DFT code", "energy_above_hull_meV_per_atom": 6, "magnetic_order": "antiferromagnetic"}, "notes_on_the_results": {"notes": ["Within 1.5 eV of the Fermi level the density of states, per eV and atom and averaged over about 0.1 eV, is highest (1.70) at +1.05 eV. It stays above half of that from +0.83 to +1.33 eV. Within 1.5 eV of the Fermi level it is lowest (0.21) at −0.25 eV.", "The remaining notes are on the crystal's structure and ground state.", "The crystal lies 6 meV per atom above another structure of this formula, one from the Materials Project in space group Fm-3m."]}, "run_times": {"this_property": ["Our DFT code, r²SCAN single point with density of states (8 atoms, 486 k-points, 2,816-point k-mesh for the density of states, spin-polarised): 24 s on 16 vCPUs (AMD EPYC)."]}}